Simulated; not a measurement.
{"subject": "A step of wet etching: the Si–N bond of SiF₃–NHCH₃, attacked in water by HF₂⁻, with 3 further water molecules", "context": "The cluster is a free molecule that stands for one site of SiCN, with no lattice to hold it. The etchant is met in buffered and dilute HF. Clusters and etchants are crossed systematically, so this needn't be a workable etch, and one step's rate isn't a film's etch rate.", "cluster_smiles": "C[NH:2][Si:1](F)(F)F", "etchant_smiles": "[F-:3].F", "numbered_atoms": "1 is the centre, 2 leaves it, and 3 or an atom like it attacks. Protons on N, O, S and halogens are free to move, so the names are of the starting forms.", "total_charge": -1, "method": {"search": "A learned potential (OrbMol-v2), with a correction for the solvent that we fitted to DFT, searched at random for the complexes, intermediates and saddles, with protons passing directly or by way of the other molecules. It kept only paths on which the named etchant breaks the named bond, though a water may bind the centre too, and which leave the cluster's other bonds whole. So an attack by another of the molecules, on another bond or on a capping group may be faster. Most of that search ran on a quicker network that we taught to copy the potential, which then refined the lowest. All structures are closed shells, so no path by way of radicals, or of the solid's own electrons and holes, was searched.", "structures_and_vibrations": "B3LYP-D4 in PySCF, in a C-PCM continuum of water with SMD's radii (but at least 2 Å for metals), then converged the lowest candidates, followed each saddle downhill to both its ends by relaxations in short steps, and gave the vibrations, by differences of its forces. Its basis is def2-SVP on H to F, and def2-TZVP on heavier atoms without the main groups' f functions, with diffuse functions on N, chalcogens and halogens. Every structure, vibration and energy here is from DFT or beyond. ", "energies": "Final energies are single points by PySCF, in the def2-TZVPD basis with density fitting, in SMD's continuum of water at 25 °C, with SMD18's radii for Br and I and at least 2 Å for each metal. Elements past Kr have def2's scalar-relativistic core potentials, and there is no other relativity, no spin–orbit coupling and no counterpoise correction. The second continuum is C-PCM, with 1.2 times the van der Waals radii (1.32 Å for H, and at least 2.4 Å for metals) and no surface tensions. The values in a vacuum are on the same structures. There most ions with two or more negative charges don't bind their last electrons, which only the basis holds in. CCSD(T) is a composite estimate of its basis limit in a vacuum, with ωB97M-V's solvation energy added: Hartree–Fock in quadruple zeta, MP2's correlation extrapolated from triple and quadruple zeta (both by PySCF), and Psi4's DLPNO-CCSD(T) less its local MP2 in triple zeta, with its normal cut-offs, but for a tight one on pairs and looser ones on triples. The bases are jun-cc-pV(n+d)Z for H, B to F and Al to Cl, cc-pwCVnZ for the d block, and aug-cc-pwCVnZ less its highest diffuse shell for the heavier p block, with core potentials from Cu on. The d block's outer cores and the heavier p block's d shells are correlated, and other cores are frozen. On 14 small reactions of ours, the local approximation was 0.014 eV (0.6% of their mean size) from canonical CCSD(T) on average, and at most 0.04 eV (3%), and bound every complex a little too weakly.", "charges_and_bond_orders": "Charges, Wiberg's bond orders (both in intrinsic atomic orbitals) and frontier levels are ωB97M-V's in SMD. Atoms are numbered by their lines in that point's own structure, and angles are in degrees.", "free_energies": "A free energy adds to each method's energy the zero-point and thermal terms of a rigid rotor and harmonic oscillator, with Grimme's free-rotor entropy for soft modes, at 1 mol/L. Each state is the lowest arrangement that was found for it, with no symmetry number or entropy of conformers, so values are for one bond. Changes of conformer and of hydrogen bonds, the moves of protons away from an intermediate's centre or within the reactants' and products' complexes, and a metal's uptake of water are all taken to be fast.", "barriers_and_rates": "The barrier is the largest rise in free energy along the path, from the separate reactants, their complex, or any intermediate that is reached before that rise's top. B3LYP-D4, with estimated thermal terms, judges which minima off the path are so reached. But where such a minimum seemed deep enough to raise the barrier, and its way in lay within about 30 kJ/mol of that top, ωB97M-V at 25 °C settles it for all methods. Every method's barrier is along the path that is lowest by ωB97M-V, which needn't be its own lowest. Rates are Eyring's, with no tunnelling or recrossing. The continuum is that of pure water at 25 °C at every temperature, which is a rough stand-in for a hot or concentrated bath, and its own entropy is counted in the energy. Bringing molecules together costs a gas's entropy here, so a barrier from the separate reactants probably grows too fast with temperature, by roughly 15 kJ/mol in 100 K, and these rates give no reliable activation energy."}, "known_errors": "These calculations missed their check against measurements, in every method. On 31 measured rates of molecules in water, ωB97M-V's barriers are 13 kJ/mol (17%) off on average, which is over a hundredfold in rate. It orders 49 of 53 clearly different pairs of molecules' rates rightly, but its differences are about as far off as the measured ones are large. Against 19 etch rates of Si, Ge and their compounds, each taken as one site's barrier, it's 27 kJ/mol (30%) off, and orders only 16 of 21 clear pairs rightly, so it doesn't predict selectivities. Its 22 activation energies are 30 kJ/mol (51%) too low on average. No molecule tested an oxidation, fluoride's attack on Si, or any bond of Si or Ge but Si–O, and nothing tested HfO₂, ZrO₂, a low-k film or any III–V compound but AlN. For Si–N bonds, ωB97M-V's barriers are 38 kJ/mol (40%) too low on average against six etch rates of silicon nitride, and they wrongly make it faster than silica in dilute HF. In our own tests, three new searches in place of the one, with an earlier and less thorough way of following them up, moved 102 barriers by 4 kJ/mol (6%) on average, 13 of them by over 10, and by at most 26. Converging and vibrating the structures again in a triple-zeta basis on every atom moved 21 smaller cases' barriers by 1.2 kJ/mol (1.4%) on average, and by at most 4. The forces leave out the grid's response. Adding it, on a finer grid, moved 34 structures' free energies by 0.3 kJ/mol on average (0.4% of a typical barrier), and by at most 3.", "separate_reactants": {"about": "The zero of every level is the cluster alone at 1 mol/L, and the etchant together with its waters at 1 mol/L, each in the continuum. The etchant's waters are arranged as in a further search, for forms with fewer hydrogen bonds, whose softer vibrations lower the free energy. ", "cluster": {"centre": "Si3", "centre's_charge": 2.08, "centre's_neighbours": [{"atoms": "Si3–N2", "group": "NH(C), which leaves", "length_ang": 1.656, "bond_order": 0.89, "charge": -0.91, "hydrogen_bonds_accepted": 0}, {"atoms": "Si3–F4", "group": "F", "length_ang": 1.6, "bond_order": 0.64, "charge": -0.58, "hydrogen_bonds_accepted": 0, "angle_from_the_leaving_atom": 117}, {"atoms": "Si3–F5", "group": "F", "length_ang": 1.595, "bond_order": 0.65, "charge": -0.58, "hydrogen_bonds_accepted": 0, "angle_from_the_leaving_atom": 113}, {"atoms": "Si3–F6", "group": "F", "length_ang": 1.592, "bond_order": 0.65, "charge": -0.57, "hydrogen_bonds_accepted": 0, "angle_from_the_leaving_atom": 111}], "highest_filled_eV": -9.917, "lowest_empty_eV": 0.813}, "etchant_with_its_waters": {"molecules": "HF₂⁻ + 3 H₂O", "highest_filled_eV": -11.33, "imaginary_modes_counted_as_real_per_cm": ["52i"]}}, "mechanism": "associative: the centre takes a new group, and the bond breaks afterwards", "lowest_path_found": [{"point": "the reactants' complex", "molecules": "SiCH₄NF₃ + HF₂⁻ + 3 H₂O", "free_energy_at_25_C_kJ_per_mol": {"ωB97M-V": 36.7, "PBE0-D3(BJ)": 33.6, "r²SCAN-D4": 29.9, "LC-ωPBE-D3(BJ)": 40.7, "CCSD(T)": 42.1, "ωB97M-V in C-PCM": 36.6}, "energy_without_thermal_terms_by_ωB97M-V_kJ_per_mol": -30.2, "centre": "Si3", "centre's_charge": 2.06, "centre's_neighbours": [{"atoms": "Si3–N2", "group": "NH(C), which leaves", "length_ang": 1.651, "bond_order": 0.9, "charge": -0.91, "hydrogen_bonds_accepted": 0}, {"atoms": "Si3–F4", "group": "F", "length_ang": 1.593, "bond_order": 0.65, "charge": -0.57, "hydrogen_bonds_accepted": 0, "angle_from_the_leaving_atom": 112}, {"atoms": "Si3–F5", "group": "F", "length_ang": 1.597, "bond_order": 0.65, "charge": -0.57, "hydrogen_bonds_accepted": 0, "angle_from_the_leaving_atom": 112}, {"atoms": "Si3–F6", "group": "F", "length_ang": 1.606, "bond_order": 0.63, "charge": -0.57, "hydrogen_bonds_accepted": 0, "angle_from_the_leaving_atom": 118}]}, {"point": "held point 1", "what": "No lower saddle was found for this part, in which Si3–F7 forms. In its place this is the structure relaxed with Si3–F7 held apart, from which DFT falls to the bonded side when it's let go.", "force_left_on_that_bond_eV_per_ang": 0.05, "free_energy_at_25_C_kJ_per_mol": {"ωB97M-V": 34.3, "PBE0-D3(BJ)": 33.9, "r²SCAN-D4": 27.9, "LC-ωPBE-D3(BJ)": 37.8, "CCSD(T)": 40.5, "ωB97M-V in C-PCM": 39.0}, "energy_without_thermal_terms_by_ωB97M-V_kJ_per_mol": -31.2, "note": "By ωB97M-V, with the thermal terms, it lies under a neighbouring minimum, and so is no barrier from that side.", "centre": "Si3", "centre's_charge": 2.06, "centre's_neighbours": [{"atoms": "Si3–N2", "group": "NH(C), which leaves", "length_ang": 1.656, "bond_order": 0.88, "charge": -0.89, "hydrogen_bonds_accepted": 0}, {"atoms": "Si3–F4", "group": "F", "length_ang": 1.6, "bond_order": 0.64, "charge": -0.58, "hydrogen_bonds_accepted": 0, "angle_from_the_leaving_atom": 118}, {"atoms": "Si3–F5", "group": "F", "length_ang": 1.594, "bond_order": 0.65, "charge": -0.57, "hydrogen_bonds_accepted": 0, "angle_from_the_leaving_atom": 113}, {"atoms": "Si3–F6", "group": "F", "length_ang": 1.597, "bond_order": 0.64, "charge": -0.58, "hydrogen_bonds_accepted": 0, "angle_from_the_leaving_atom": 110}, {"atoms": "Si3–F7", "group": "F", "length_ang": 3.278, "bond_order": 0, "charge": -0.63, "hydrogen_bonds_accepted": 2, "angle_from_the_leaving_atom": 75}]}, {"point": "intermediate 1", "what": "an adduct", "molecules": "SiCH₄NF₄⁻ + HF + 3 H₂O", "free_energy_at_25_C_kJ_per_mol": {"ωB97M-V": -10.4, "PBE0-D3(BJ)": -8.8, "r²SCAN-D4": -19.3, "LC-ωPBE-D3(BJ)": -4.8, "CCSD(T)": -5.2, "ωB97M-V in C-PCM": -11.4}, "energy_without_thermal_terms_by_ωB97M-V_kJ_per_mol": -90.1, "centre": "Si3", "centre's_charge": 1.99, "centre's_neighbours": [{"atoms": "Si3–N2", "group": "NH(C), which leaves", "length_ang": 1.729, "bond_order": 0.75, "charge": -0.86, "hydrogen_bonds_accepted": 1}, {"atoms": "Si3–F4", "group": "F", "length_ang": 1.715, "bond_order": 0.49, "charge": -0.62, "hydrogen_bonds_accepted": 1, "angle_from_the_leaving_atom": 91}, {"atoms": "Si3–F5", "group": "F", "length_ang": 1.642, "bond_order": 0.59, "charge": -0.6, "hydrogen_bonds_accepted": 0, "angle_from_the_leaving_atom": 122}, {"atoms": "Si3–F6", "group": "F", "length_ang": 1.711, "bond_order": 0.49, "charge": -0.62, "hydrogen_bonds_accepted": 1, "angle_from_the_leaving_atom": 92}, {"atoms": "Si3–F7", "group": "F", "length_ang": 1.637, "bond_order": 0.6, "charge": -0.6, "hydrogen_bonds_accepted": 0, "angle_from_the_leaving_atom": 124}]}, {"point": "saddle 1", "what": "Between the two ends of its descents, H16 moves from F8 to O10 and H20 moves from O10 to N2.", "unstable_mode_per_cm": "957i", "that_mode_mostly_changes": ["N2–H20", "O10–H20"], "free_energy_at_25_C_kJ_per_mol": {"ωB97M-V": 3.9, "PBE0-D3(BJ)": -0.9, "r²SCAN-D4": -14.5, "LC-ωPBE-D3(BJ)": 4.4, "CCSD(T)": 11.6, "ωB97M-V in C-PCM": 5.4}, "energy_without_thermal_terms_by_ωB97M-V_kJ_per_mol": -72.0, "centre": "Si3", "centre's_charge": 2.03, "centre's_neighbours": [{"atoms": "Si3–N2", "group": "NH(C), which leaves", "length_ang": 1.782, "bond_order": 0.64, "charge": -0.77, "hydrogen_bonds_accepted": 1}, {"atoms": "Si3–F4", "group": "F", "length_ang": 1.688, "bond_order": 0.52, "charge": -0.61, "hydrogen_bonds_accepted": 1, "angle_from_the_leaving_atom": 93}, {"atoms": "Si3–F5", "group": "F", "length_ang": 1.628, "bond_order": 0.62, "charge": -0.59, "hydrogen_bonds_accepted": 0, "angle_from_the_leaving_atom": 122}, {"atoms": "Si3–F6", "group": "F", "length_ang": 1.633, "bond_order": 0.61, "charge": -0.59, "hydrogen_bonds_accepted": 0, "angle_from_the_leaving_atom": 120}, {"atoms": "Si3–F7", "group": "F", "length_ang": 1.707, "bond_order": 0.5, "charge": -0.62, "hydrogen_bonds_accepted": 1, "angle_from_the_leaving_atom": 89}], "other_changing_bonds": [{"atoms": "N2–H20", "length_ang": 1.316, "bond_order": 0.4}, {"atoms": "F8–H16", "length_ang": 1.339, "bond_order": 0.25}, {"atoms": "O10–H16", "length_ang": 1.068, "bond_order": 0.59}, {"atoms": "O10–H20", "length_ang": 1.203, "bond_order": 0.44}]}, {"point": "intermediate 2", "what": "an adduct", "molecules": "SiCH₅NF₄ + F⁻ + 3 H₂O", "free_energy_at_25_C_kJ_per_mol": {"ωB97M-V": -47.6, "PBE0-D3(BJ)": -44.1, "r²SCAN-D4": -55.1, "LC-ωPBE-D3(BJ)": -43.9, "CCSD(T)": -48.5, "ωB97M-V in C-PCM": -38.6}, "energy_without_thermal_terms_by_ωB97M-V_kJ_per_mol": -125.2, "centre": "Si3", "centre's_charge": 2.07, "centre's_neighbours": [{"atoms": "Si3–N2", "group": "NH₂(C), which leaves", "length_ang": 1.907, "bond_order": 0.48, "charge": -0.65, "hydrogen_bonds_accepted": 0}, {"atoms": "Si3–F4", "group": "F", "length_ang": 1.628, "bond_order": 0.6, "charge": -0.59, "hydrogen_bonds_accepted": 0, "angle_from_the_leaving_atom": 89}, {"atoms": "Si3–F5", "group": "F", "length_ang": 1.659, "bond_order": 0.58, "charge": -0.62, "hydrogen_bonds_accepted": 0, "angle_from_the_leaving_atom": 179}, {"atoms": "Si3–F6", "group": "F", "length_ang": 1.623, "bond_order": 0.61, "charge": -0.59, "hydrogen_bonds_accepted": 0, "angle_from_the_leaving_atom": 89}, {"atoms": "Si3–F7", "group": "F", "length_ang": 1.63, "bond_order": 0.59, "charge": -0.59, "hydrogen_bonds_accepted": 0, "angle_from_the_leaving_atom": 87}], "imaginary_modes_counted_as_real_per_cm": ["13i"]}, {"point": "saddle 2", "what": "Between the two ends of its descents, Si3–F8 forms.", "unstable_mode_per_cm": "67i", "that_mode_mostly_changes": ["Si3–F8"], "free_energy_at_25_C_kJ_per_mol": {"ωB97M-V": -29.9, "PBE0-D3(BJ)": -23.4, "r²SCAN-D4": -38.8, "LC-ωPBE-D3(BJ)": -24.2, "CCSD(T)": -27.0, "ωB97M-V in C-PCM": -24.9}, "energy_without_thermal_terms_by_ωB97M-V_kJ_per_mol": -109.8, "centre": "Si3", "centre's_charge": 2.05, "centre's_neighbours": [{"atoms": "Si3–N2", "group": "NH₂(C), which leaves", "length_ang": 1.915, "bond_order": 0.48, "charge": -0.64, "hydrogen_bonds_accepted": 0}, {"atoms": "Si3–F4", "group": "F", "length_ang": 1.622, "bond_order": 0.6, "charge": -0.6, "hydrogen_bonds_accepted": 0, "angle_from_the_leaving_atom": 92}, {"atoms": "Si3–F5", "group": "F", "length_ang": 1.656, "bond_order": 0.58, "charge": -0.61, "hydrogen_bonds_accepted": 0, "angle_from_the_leaving_atom": 172}, {"atoms": "Si3–F6", "group": "F", "length_ang": 1.63, "bond_order": 0.59, "charge": -0.6, "hydrogen_bonds_accepted": 0, "angle_from_the_leaving_atom": 88}, {"atoms": "Si3–F7", "group": "F", "length_ang": 1.636, "bond_order": 0.59, "charge": -0.6, "hydrogen_bonds_accepted": 0, "angle_from_the_leaving_atom": 86}, {"atoms": "Si3–F8", "group": "F", "length_ang": 3.086, "bond_order": 0.04, "charge": -0.68, "hydrogen_bonds_accepted": 3, "angle_from_the_leaving_atom": 88}]}, {"point": "intermediate 3", "what": "an adduct", "molecules": "SiCH₅NF₅⁻ + 3 H₂O", "free_energy_at_25_C_kJ_per_mol": {"ωB97M-V": -107.0, "PBE0-D3(BJ)": -93.0, "r²SCAN-D4": -109.6, "LC-ωPBE-D3(BJ)": -98.0, "CCSD(T)": -103.6, "ωB97M-V in C-PCM": -100.3}, "energy_without_thermal_terms_by_ωB97M-V_kJ_per_mol": -202.7, "centre": "Si3", "centre's_charge": 1.99, "centre's_neighbours": [{"atoms": "Si3–N2", "group": "NH₂(C), which leaves", "length_ang": 1.963, "bond_order": 0.43, "charge": -0.61, "hydrogen_bonds_accepted": 0}, {"atoms": "Si3–F4", "group": "F", "length_ang": 1.719, "bond_order": 0.48, "charge": -0.62, "hydrogen_bonds_accepted": 1, "angle_from_the_leaving_atom": 88}, {"atoms": "Si3–F5", "group": "F", "length_ang": 1.717, "bond_order": 0.48, "charge": -0.63, "hydrogen_bonds_accepted": 1, "angle_from_the_leaving_atom": 85}, {"atoms": "Si3–F6", "group": "F", "length_ang": 1.686, "bond_order": 0.52, "charge": -0.65, "hydrogen_bonds_accepted": 0, "angle_from_the_leaving_atom": 91}, {"atoms": "Si3–F7", "group": "F", "length_ang": 1.682, "bond_order": 0.54, "charge": -0.64, "hydrogen_bonds_accepted": 0, "angle_from_the_leaving_atom": 176}, {"atoms": "Si3–F8", "group": "F", "length_ang": 1.694, "bond_order": 0.51, "charge": -0.65, "hydrogen_bonds_accepted": 0, "angle_from_the_leaving_atom": 88}]}, {"point": "saddle 3", "what": "Between the two ends of its descents, Si3–N2 breaks.", "unstable_mode_per_cm": "101i", "that_mode_mostly_changes": ["N2–Si3"], "free_energy_at_25_C_kJ_per_mol": {"ωB97M-V": -47.3, "PBE0-D3(BJ)": -33.4, "r²SCAN-D4": -52.4, "LC-ωPBE-D3(BJ)": -32.3, "CCSD(T)": -43.6, "ωB97M-V in C-PCM": -47.8}, "energy_without_thermal_terms_by_ωB97M-V_kJ_per_mol": -128.5, "centre": "Si3", "centre's_charge": 2.06, "centre's_neighbours": [{"atoms": "Si3–N2", "group": "NH₂(C), which leaves", "length_ang": 2.925, "bond_order": 0.07, "charge": -0.67, "hydrogen_bonds_accepted": 1}, {"atoms": "Si3–F4", "group": "F", "length_ang": 1.664, "bond_order": 0.56, "charge": -0.62, "hydrogen_bonds_accepted": 0, "angle_from_the_leaving_atom": 87}, {"atoms": "Si3–F5", "group": "F", "length_ang": 1.673, "bond_order": 0.54, "charge": -0.6, "hydrogen_bonds_accepted": 1, "angle_from_the_leaving_atom": 75}, {"atoms": "Si3–F6", "group": "F", "length_ang": 1.655, "bond_order": 0.57, "charge": -0.62, "hydrogen_bonds_accepted": 0, "angle_from_the_leaving_atom": 82}, {"atoms": "Si3–F7", "group": "F", "length_ang": 1.625, "bond_order": 0.59, "charge": -0.61, "hydrogen_bonds_accepted": 0, "angle_from_the_leaving_atom": 173}, {"atoms": "Si3–F8", "group": "F", "length_ang": 1.661, "bond_order": 0.56, "charge": -0.62, "hydrogen_bonds_accepted": 0, "angle_from_the_leaving_atom": 74}]}, {"point": "the products' complex", "molecules": "SiHOF₅²⁻ + CH₆N⁺ + 2 H₂O", "free_energy_at_25_C_kJ_per_mol": {"ωB97M-V": -104.2, "PBE0-D3(BJ)": -89.0, "r²SCAN-D4": -110.4, "LC-ωPBE-D3(BJ)": -96.7, "CCSD(T)": -95.6, "ωB97M-V in C-PCM": -100.7}, "energy_without_thermal_terms_by_ωB97M-V_kJ_per_mol": -192.7, "centre": "Si3", "centre's_charge": 1.98, "centre's_neighbours": [{"atoms": "Si3–N2", "group": "NH₃(C), which leaves", "length_ang": 3.568, "bond_order": 0, "charge": -0.47, "hydrogen_bonds_accepted": 0}, {"atoms": "Si3–F4", "group": "F", "length_ang": 1.707, "bond_order": 0.51, "charge": -0.66, "hydrogen_bonds_accepted": 0}, {"atoms": "Si3–F5", "group": "F", "length_ang": 1.705, "bond_order": 0.49, "charge": -0.66, "hydrogen_bonds_accepted": 0}, {"atoms": "Si3–F6", "group": "F", "length_ang": 1.738, "bond_order": 0.47, "charge": -0.63, "hydrogen_bonds_accepted": 1}, {"atoms": "Si3–F7", "group": "F", "length_ang": 1.709, "bond_order": 0.5, "charge": -0.66, "hydrogen_bonds_accepted": 0}, {"atoms": "Si3–F8", "group": "F", "length_ang": 1.719, "bond_order": 0.49, "charge": -0.67, "hydrogen_bonds_accepted": 0}, {"atoms": "Si3–O11", "group": "OH", "length_ang": 1.78, "bond_order": 0.52, "charge": -0.86, "hydrogen_bonds_accepted": 2}]}], "barrier": {"at_25_C_kJ_per_mol": {"ωB97M-V": 59.8, "PBE0-D3(BJ)": 59.7, "r²SCAN-D4": 57.2, "LC-ωPBE-D3(BJ)": 65.8, "CCSD(T)": 59.9, "ωB97M-V in C-PCM": 52.5}, "range_over_the_methods_kJ_per_mol": 13.3, "that_range_as_percent_of_ωB97M-V's_barrier": 22, "by_ωB97M-V_it_runs": "from intermediate 3 to saddle 3", "its_parts_by_ωB97M-V_kJ_per_mol": {"energy_in_a_vacuum": 2.5, "the_continuum": 71.6, "zero_point_energy": -9.4, "thermal_enthalpy": 2.0, "minus_T_times_entropy": -7.0}, "the_same_rise_by_the_structures'_B3LYP-D4_kJ_per_mol": 68.1}, "rates": [{"celsius": 25, "barrier_by_ωB97M-V_kJ_per_mol": 59.8, "log10_of_the_rate_per_second_with_1_mol_per_L_of_etchant": {"ωB97M-V": 2.3, "PBE0-D3(BJ)": 2.3, "r²SCAN-D4": 2.8, "LC-ωPBE-D3(BJ)": 1.3, "CCSD(T)": 2.3, "ωB97M-V in C-PCM": 3.6}}, {"celsius": 80, "barrier_by_ωB97M-V_kJ_per_mol": 58.9, "log10_of_the_rate_per_second_with_1_mol_per_L_of_etchant": {"ωB97M-V": 4.2, "PBE0-D3(BJ)": 4.2, "r²SCAN-D4": 4.5, "LC-ωPBE-D3(BJ)": 3.3, "CCSD(T)": 4.1, "ωB97M-V in C-PCM": 5.2}}], "another_path": {"mechanism": "associative: the centre takes a new group, and the bond breaks afterwards", "points": ["the reactants' complex", {"point": "saddle 4", "what": "Between the two ends of its descents, Si3–O11 forms.", "unstable_mode_per_cm": "55i", "that_mode_mostly_changes": ["Si3–O11"], "free_energy_at_25_C_kJ_per_mol": {"ωB97M-V": 36.1, "PBE0-D3(BJ)": 37.3, "r²SCAN-D4": 29.8, "LC-ωPBE-D3(BJ)": 42.1, "CCSD(T)": 43.7, "ωB97M-V in C-PCM": 34.1}, "energy_without_thermal_terms_by_ωB97M-V_kJ_per_mol": -29.4, "note": "By ωB97M-V, with the thermal terms, it lies under a neighbouring minimum, and so is no barrier from that side.", "centre": "Si3", "centre's_charge": 2.05, "centre's_neighbours": [{"atoms": "Si3–N2", "group": "NH(C), which leaves", "length_ang": 1.658, "bond_order": 0.88, "charge": -0.9, "hydrogen_bonds_accepted": 0}, {"atoms": "Si3–F4", "group": "F", "length_ang": 1.594, "bond_order": 0.65, "charge": -0.57, "hydrogen_bonds_accepted": 0, "angle_from_the_leaving_atom": 114}, {"atoms": "Si3–F5", "group": "F", "length_ang": 1.607, "bond_order": 0.63, "charge": -0.59, "hydrogen_bonds_accepted": 0, "angle_from_the_leaving_atom": 108}, {"atoms": "Si3–F6", "group": "F", "length_ang": 1.602, "bond_order": 0.64, "charge": -0.58, "hydrogen_bonds_accepted": 0, "angle_from_the_leaving_atom": 120}, {"atoms": "Si3–O11", "group": "OH₂", "length_ang": 2.954, "bond_order": 0.06, "charge": -0.83, "hydrogen_bonds_accepted": 0, "angle_from_the_leaving_atom": 81}]}, {"point": "intermediate 4", "what": "an adduct", "molecules": "SiCH₆NOF₃ + HF₂⁻ + 2 H₂O", "free_energy_at_25_C_kJ_per_mol": {"ωB97M-V": 18.3, "PBE0-D3(BJ)": 16.6, "r²SCAN-D4": 8.1, "LC-ωPBE-D3(BJ)": 20.4, "CCSD(T)": 27.8, "ωB97M-V in C-PCM": 13.3}, "energy_without_thermal_terms_by_ωB97M-V_kJ_per_mol": -58.8, "centre": "Si3", "centre's_charge": 1.96, "centre's_neighbours": [{"atoms": "Si3–N2", "group": "NH(C), which leaves", "length_ang": 1.694, "bond_order": 0.84, "charge": -0.88, "hydrogen_bonds_accepted": 0}, {"atoms": "Si3–F4", "group": "F", "length_ang": 1.641, "bond_order": 0.58, "charge": -0.61, "hydrogen_bonds_accepted": 0, "angle_from_the_leaving_atom": 123}, {"atoms": "Si3–F5", "group": "F", "length_ang": 1.677, "bond_order": 0.54, "charge": -0.64, "hydrogen_bonds_accepted": 0, "angle_from_the_leaving_atom": 96}, {"atoms": "Si3–F6", "group": "F", "length_ang": 1.641, "bond_order": 0.58, "charge": -0.61, "hydrogen_bonds_accepted": 0, "angle_from_the_leaving_atom": 123}, {"atoms": "Si3–O11", "group": "OH₂", "length_ang": 1.882, "bond_order": 0.41, "charge": -0.73, "hydrogen_bonds_accepted": 0, "angle_from_the_leaving_atom": 91}]}, {"point": "saddle 5", "what": "Between the two ends of its descents, H15 moves from O11 to O9 and H17 moves from F7 to F8.", "unstable_mode_per_cm": "236i", "that_mode_mostly_changes": ["O11–H15"], "free_energy_at_25_C_kJ_per_mol": {"ωB97M-V": 38.6, "PBE0-D3(BJ)": 41.2, "r²SCAN-D4": 31.7, "LC-ωPBE-D3(BJ)": 42.5, "CCSD(T)": 48.4, "ωB97M-V in C-PCM": 35.8}, "energy_without_thermal_terms_by_ωB97M-V_kJ_per_mol": -28.1, "centre": "Si3", "centre's_charge": 1.93, "centre's_neighbours": [{"atoms": "Si3–N2", "group": "NH(C), which leaves", "length_ang": 1.713, "bond_order": 0.8, "charge": -0.88, "hydrogen_bonds_accepted": 0}, {"atoms": "Si3–F4", "group": "F", "length_ang": 1.659, "bond_order": 0.56, "charge": -0.62, "hydrogen_bonds_accepted": 0, "angle_from_the_leaving_atom": 120}, {"atoms": "Si3–F5", "group": "F", "length_ang": 1.714, "bond_order": 0.49, "charge": -0.66, "hydrogen_bonds_accepted": 0, "angle_from_the_leaving_atom": 93}, {"atoms": "Si3–F6", "group": "F", "length_ang": 1.748, "bond_order": 0.45, "charge": -0.66, "hydrogen_bonds_accepted": 1, "angle_from_the_leaving_atom": 90}, {"atoms": "Si3–O11", "group": "OH", "length_ang": 1.673, "bond_order": 0.7, "charge": -0.94, "hydrogen_bonds_accepted": 1, "angle_from_the_leaving_atom": 127}], "other_changing_bonds": [{"atoms": "F7–H17", "length_ang": 1.393, "bond_order": 0.22}, {"atoms": "F8–H17", "length_ang": 0.994, "bond_order": 0.58}, {"atoms": "O11–H15", "length_ang": 2.026, "bond_order": 0.04}]}, {"point": "intermediate 5", "what": "an adduct", "molecules": "SiCH₅NOF₃⁻ + 2 HF + 2 H₂O", "free_energy_at_25_C_kJ_per_mol": {"ωB97M-V": 30.5, "PBE0-D3(BJ)": 27.2, "r²SCAN-D4": 23.3, "LC-ωPBE-D3(BJ)": 29.3, "CCSD(T)": 36.0, "ωB97M-V in C-PCM": 23.1}, "energy_without_thermal_terms_by_ωB97M-V_kJ_per_mol": -41.2, "centre": "Si3", "centre's_charge": 1.96, "centre's_neighbours": [{"atoms": "Si3–N2", "group": "NH(C), which leaves", "length_ang": 1.753, "bond_order": 0.69, "charge": -0.84, "hydrogen_bonds_accepted": 1}, {"atoms": "Si3–F4", "group": "F", "length_ang": 1.652, "bond_order": 0.58, "charge": -0.61, "hydrogen_bonds_accepted": 0, "angle_from_the_leaving_atom": 120}, {"atoms": "Si3–F5", "group": "F", "length_ang": 1.698, "bond_order": 0.5, "charge": -0.66, "hydrogen_bonds_accepted": 0, "angle_from_the_leaving_atom": 92}, {"atoms": "Si3–F6", "group": "F", "length_ang": 1.727, "bond_order": 0.48, "charge": -0.67, "hydrogen_bonds_accepted": 0, "angle_from_the_leaving_atom": 89}, {"atoms": "Si3–O11", "group": "OH", "length_ang": 1.677, "bond_order": 0.71, "charge": -0.93, "hydrogen_bonds_accepted": 0, "angle_from_the_leaving_atom": 123}], "imaginary_modes_counted_as_real_per_cm": ["19i"]}, {"point": "saddle 6", "what": "Between the two ends of its descents, H17 moves from O9 to N2 and H21 moves from F7 to O9.", "unstable_mode_per_cm": "950i", "that_mode_mostly_changes": ["N2–H17", "O9–H17"], "free_energy_at_25_C_kJ_per_mol": {"ωB97M-V": 27.8, "PBE0-D3(BJ)": 19.4, "r²SCAN-D4": 11.5, "LC-ωPBE-D3(BJ)": 22.4, "CCSD(T)": 36.0, "ωB97M-V in C-PCM": 18.7}, "energy_without_thermal_terms_by_ωB97M-V_kJ_per_mol": -33.3, "note": "By ωB97M-V, with the thermal terms, it lies under a neighbouring minimum, and so is no barrier from that side.", "centre": "Si3", "centre's_charge": 1.98, "centre's_neighbours": [{"atoms": "Si3–N2", "group": "NH(C), which leaves", "length_ang": 1.791, "bond_order": 0.62, "charge": -0.77, "hydrogen_bonds_accepted": 1}, {"atoms": "Si3–F4", "group": "F", "length_ang": 1.644, "bond_order": 0.59, "charge": -0.6, "hydrogen_bonds_accepted": 0, "angle_from_the_leaving_atom": 118}, {"atoms": "Si3–F5", "group": "F", "length_ang": 1.689, "bond_order": 0.51, "charge": -0.65, "hydrogen_bonds_accepted": 0, "angle_from_the_leaving_atom": 92}, {"atoms": "Si3–F6", "group": "F", "length_ang": 1.718, "bond_order": 0.49, "charge": -0.66, "hydrogen_bonds_accepted": 0, "angle_from_the_leaving_atom": 88}, {"atoms": "Si3–O11", "group": "OH", "length_ang": 1.668, "bond_order": 0.73, "charge": -0.92, "hydrogen_bonds_accepted": 0, "angle_from_the_leaving_atom": 122}], "other_changing_bonds": [{"atoms": "N2–H17", "length_ang": 1.327, "bond_order": 0.39}, {"atoms": "F7–H21", "length_ang": 1.023, "bond_order": 0.54}, {"atoms": "O9–H17", "length_ang": 1.19, "bond_order": 0.46}, {"atoms": "O9–H21", "length_ang": 1.393, "bond_order": 0.28}]}, {"point": "intermediate 6", "what": "an adduct", "molecules": "SiCH₆NOF₃ + HF₂⁻ + 2 H₂O", "free_energy_at_25_C_kJ_per_mol": {"ωB97M-V": -42.0, "PBE0-D3(BJ)": -41.2, "r²SCAN-D4": -52.8, "LC-ωPBE-D3(BJ)": -40.1, "CCSD(T)": -36.5, "ωB97M-V in C-PCM": -43.9}, "energy_without_thermal_terms_by_ωB97M-V_kJ_per_mol": -124.6, "centre": "Si3", "centre's_charge": 2.0, "centre's_neighbours": [{"atoms": "Si3–N2", "group": "NH₂(C), which leaves", "length_ang": 1.955, "bond_order": 0.44, "charge": -0.64, "hydrogen_bonds_accepted": 0}, {"atoms": "Si3–F4", "group": "F", "length_ang": 1.637, "bond_order": 0.59, "charge": -0.6, "hydrogen_bonds_accepted": 0, "angle_from_the_leaving_atom": 86}, {"atoms": "Si3–F5", "group": "F", "length_ang": 1.634, "bond_order": 0.59, "charge": -0.6, "hydrogen_bonds_accepted": 0, "angle_from_the_leaving_atom": 87}, {"atoms": "Si3–F6", "group": "F", "length_ang": 1.673, "bond_order": 0.55, "charge": -0.63, "hydrogen_bonds_accepted": 0, "angle_from_the_leaving_atom": 175}, {"atoms": "Si3–O11", "group": "OH", "length_ang": 1.641, "bond_order": 0.75, "charge": -0.93, "hydrogen_bonds_accepted": 1, "angle_from_the_leaving_atom": 92}]}, {"point": "saddle 7", "what": "Between the two ends of its descents, Si3–F7 forms.", "unstable_mode_per_cm": "84i", "that_mode_mostly_changes": ["Si3–F7"], "free_energy_at_25_C_kJ_per_mol": {"ωB97M-V": -15.8, "PBE0-D3(BJ)": -9.7, "r²SCAN-D4": -24.8, "LC-ωPBE-D3(BJ)": -12.1, "CCSD(T)": -7.0, "ωB97M-V in C-PCM": -17.5}, "energy_without_thermal_terms_by_ωB97M-V_kJ_per_mol": -96.4, "centre": "Si3", "centre's_charge": 1.98, "centre's_neighbours": [{"atoms": "Si3–N2", "group": "NH₂(C), which leaves", "length_ang": 1.906, "bond_order": 0.49, "charge": -0.63, "hydrogen_bonds_accepted": 0}, {"atoms": "Si3–F4", "group": "F", "length_ang": 1.673, "bond_order": 0.53, "charge": -0.63, "hydrogen_bonds_accepted": 0, "angle_from_the_leaving_atom": 86}, {"atoms": "Si3–F5", "group": "F", "length_ang": 1.678, "bond_order": 0.53, "charge": -0.64, "hydrogen_bonds_accepted": 0, "angle_from_the_leaving_atom": 85}, {"atoms": "Si3–F6", "group": "F", "length_ang": 1.632, "bond_order": 0.59, "charge": -0.61, "hydrogen_bonds_accepted": 0, "angle_from_the_leaving_atom": 101}, {"atoms": "Si3–F7", "group": "FH", "length_ang": 2.764, "bond_order": 0.07, "charge": -0.64, "hydrogen_bonds_accepted": 0, "angle_from_the_leaving_atom": 68}, {"atoms": "Si3–O11", "group": "OH", "length_ang": 1.665, "bond_order": 0.73, "charge": -0.89, "hydrogen_bonds_accepted": 1, "angle_from_the_leaving_atom": 150}]}, {"point": "intermediate 7", "what": "an adduct", "molecules": "SiCH₆NOF₄⁻ + HF + 2 H₂O", "free_energy_at_25_C_kJ_per_mol": {"ωB97M-V": -70.3, "PBE0-D3(BJ)": -60.7, "r²SCAN-D4": -75.7, "LC-ωPBE-D3(BJ)": -66.4, "CCSD(T)": -63.3, "ωB97M-V in C-PCM": -75.4}, "energy_without_thermal_terms_by_ωB97M-V_kJ_per_mol": -157.6, "centre": "Si3", "centre's_charge": 1.96, "centre's_neighbours": [{"atoms": "Si3–N2", "group": "NH₂(C), which leaves", "length_ang": 1.982, "bond_order": 0.41, "charge": -0.62, "hydrogen_bonds_accepted": 0}, {"atoms": "Si3–F4", "group": "F", "length_ang": 1.693, "bond_order": 0.51, "charge": -0.65, "hydrogen_bonds_accepted": 0, "angle_from_the_leaving_atom": 88}, {"atoms": "Si3–F5", "group": "F", "length_ang": 1.707, "bond_order": 0.5, "charge": -0.65, "hydrogen_bonds_accepted": 0, "angle_from_the_leaving_atom": 84}, {"atoms": "Si3–F6", "group": "F", "length_ang": 1.724, "bond_order": 0.47, "charge": -0.62, "hydrogen_bonds_accepted": 1, "angle_from_the_leaving_atom": 87}, {"atoms": "Si3–F7", "group": "F", "length_ang": 1.691, "bond_order": 0.53, "charge": -0.65, "hydrogen_bonds_accepted": 0, "angle_from_the_leaving_atom": 174}, {"atoms": "Si3–O11", "group": "OH", "length_ang": 1.746, "bond_order": 0.55, "charge": -0.84, "hydrogen_bonds_accepted": 1, "angle_from_the_leaving_atom": 92}], "imaginary_modes_counted_as_real_per_cm": ["12i"]}, {"point": "saddle 8", "what": "Between the two ends of its descents, Si3–O11 breaks and H18 moves from F8 to O11.", "unstable_mode_per_cm": "93i", "that_mode_mostly_changes": ["Si3–O11"], "free_energy_at_25_C_kJ_per_mol": {"ωB97M-V": -25.6, "PBE0-D3(BJ)": -18.1, "r²SCAN-D4": -34.0, "LC-ωPBE-D3(BJ)": -19.6, "CCSD(T)": -22.1, "ωB97M-V in C-PCM": -22.7}, "energy_without_thermal_terms_by_ωB97M-V_kJ_per_mol": -110.6, "centre": "Si3", "centre's_charge": 2.04, "centre's_neighbours": [{"atoms": "Si3–N2", "group": "NH₂(C), which leaves", "length_ang": 1.903, "bond_order": 0.49, "charge": -0.65, "hydrogen_bonds_accepted": 0}, {"atoms": "Si3–F4", "group": "F", "length_ang": 1.643, "bond_order": 0.58, "charge": -0.6, "hydrogen_bonds_accepted": 0, "angle_from_the_leaving_atom": 86}, {"atoms": "Si3–F5", "group": "F", "length_ang": 1.636, "bond_order": 0.58, "charge": -0.59, "hydrogen_bonds_accepted": 0, "angle_from_the_leaving_atom": 88}, {"atoms": "Si3–F6", "group": "F", "length_ang": 1.657, "bond_order": 0.58, "charge": -0.61, "hydrogen_bonds_accepted": 0, "angle_from_the_leaving_atom": 170}, {"atoms": "Si3–F7", "group": "F", "length_ang": 1.621, "bond_order": 0.6, "charge": -0.6, "hydrogen_bonds_accepted": 0, "angle_from_the_leaving_atom": 93}, {"atoms": "Si3–O11", "group": "OH₂", "length_ang": 3.079, "bond_order": 0.05, "charge": -0.79, "hydrogen_bonds_accepted": 1, "angle_from_the_leaving_atom": 87}]}, "intermediate 2", "saddle 2", "intermediate 3", "saddle 3", "the products' complex"], "barrier_at_25_C_kJ_per_mol": {"ωB97M-V": 59.8, "PBE0-D3(BJ)": 59.7, "r²SCAN-D4": 57.2, "LC-ωPBE-D3(BJ)": 65.8, "CCSD(T)": 59.9, "ωB97M-V in C-PCM": 52.7}}, "net_reaction": {"about": "That bond's reaction with the neutral reagent, between separate molecules in the continuum with no explicit water, each at 1 mol/L but for water, which is pure. Against eight measured equilibria, ωB97M-V's net reactions are 28 kJ/mol (109%) too favourable for the four in which HF replaces a borate's OH, and 6 (47%) off on average for the rest. Against the NBS tables (Wagman et al., J. Phys. Chem. Ref. Data 11, Suppl. 2, 1982), ωB97M-V in SMD hydrates a lone HF 14 kJ/mol (43%) too weakly, and a water 4 kJ/mol (16%) too strongly, which by itself makes the side with HF too high.", "smiles": "CN[Si](F)(F)F + F >> CN + F[Si](F)(F)F", "free_energy_at_25_C_kJ_per_mol": {"ωB97M-V": -50.2, "PBE0-D3(BJ)": -47.2, "r²SCAN-D4": -56.9, "LC-ωPBE-D3(BJ)": -43.5, "CCSD(T)": -54.4, "ωB97M-V in C-PCM": -48.2}, "energy_without_thermal_terms_by_ωB97M-V_kJ_per_mol": -49.6}, "other_saddles_or_held_points": {"about": "These are the structures' own B3LYP-D4 energies, with no thermal terms, above the reactants' complex. None is on the paths above.", "list": [{"between": ["intermediate 2", "an adduct"], "is_a_saddle": true, "energy_kJ_per_mol": -71.9, "changing_bonds_ang": ["Si–O 3.10"]}, {"between": ["the products' complex", "intermediate 7"], "is_a_saddle": true, "energy_kJ_per_mol": -51.5, "changing_bonds_ang": ["N–Si 2.82"]}, {"between": ["the products' complex", "an adduct"], "is_a_saddle": true, "energy_kJ_per_mol": -48.4, "changing_bonds_ang": ["N–Si 3.27", "F–H 1.04", "O–H 1.35"]}]}, "starts_in_the_search": 8051, "series": ["SiF₃ bound to N, in which what changes is the group that leaves", "SiF₃–NHCH₃ with each etchant"], "structures_ang": {"the separate cluster": ["C -0.523 1.224 -0.554", "N -0.213 -0.210 -0.536", "Si 0.523 -1.045 0.690", "F 2.079 -0.759 0.933", "F -0.122 -0.730 2.115", "F 0.427 -2.613 0.435", "H -1.557 1.390 -0.894", "H 0.160 1.780 -1.216", "H -0.431 1.644 0.458", "H -0.342 -0.680 -1.432"], "the reactants' complex": ["C 1.732 -1.371 -0.071", "N 0.712 -0.875 -1.001", "Si 0.939 0.240 -2.198", "F -0.258 0.228 -3.247", "F 2.295 -0.009 -3.003", "F 1.070 1.780 -1.763", "F -1.917 -1.584 -0.060", "F -1.454 -1.502 2.178", "O -0.018 0.700 2.684", "O -2.522 0.980 -0.806", "O -0.628 2.451 0.656", "H 1.627 -2.458 0.065", "H 1.655 -0.887 0.916", "H 2.740 -1.178 -0.466", "H 0.916 0.440 2.666", "H -1.869 1.507 -0.293", "H -0.249 -1.127 -0.738", "H 0.128 2.471 0.049", "H -1.686 -1.552 1.093", "H -2.338 0.051 -0.552", "H -0.360 1.828 1.377", "H -0.517 -0.134 2.513"], "held point 1": ["C -0.719 -1.892 0.821", "N -0.974 -0.585 0.208", "Si -2.270 -0.171 -0.738", "F -2.179 -0.444 -2.312", "F -2.651 1.372 -0.630", "F -3.558 -1.004 -0.293", "F 0.221 1.632 -1.875", "F 1.700 -0.083 -2.161", "O 0.207 2.752 0.535", "O 1.663 0.892 2.064", "O 2.634 -0.956 0.179", "H 0.012 -2.482 0.243", "H -0.333 -1.762 1.843", "H -1.651 -2.471 0.883", "H 0.965 0.764 -2.022", "H 2.282 -0.669 -0.698", "H -0.720 2.744 0.817", "H 0.195 2.358 -0.372", "H 1.144 1.541 1.538", "H -0.173 0.044 0.225", "H 1.987 0.240 1.403", "H 2.221 -1.817 0.343"], "intermediate 1": ["C -1.486 -0.433 -1.812", "N -0.765 -0.907 -0.623", "Si -1.191 -0.587 1.022", "F -0.369 -2.004 1.531", "F -0.219 0.286 2.016", "F -1.997 0.863 0.606", "F -2.561 -1.135 1.732", "F 3.163 0.378 0.596", "O 2.421 -2.083 1.688", "O 1.424 0.808 -0.979", "O -0.272 2.849 -0.329", "H -1.546 0.663 -1.820", "H -2.514 -0.830 -1.877", "H -0.943 -0.745 -2.716", "H -0.403 -1.849 -0.762", "H 2.397 0.588 -0.089", "H 2.694 -1.216 1.326", "H 1.446 -2.067 1.647", "H 0.726 0.102 -0.851", "H 0.935 1.645 -0.765", "H -0.951 2.259 0.057", "H 0.012 3.417 0.404"], "saddle 1": ["C -0.636 1.587 1.411", "N -0.921 0.339 0.665", "Si -1.304 0.318 -1.075", "F -0.625 1.844 -1.319", "F -2.733 0.849 -1.646", "F -0.229 -0.313 -2.130", "F -1.966 -1.242 -0.871", "F 2.965 -0.146 -0.079", "O -0.033 -3.230 -0.365", "O 1.080 -1.147 1.034", "O 2.233 2.124 -1.169", "H -1.458 2.312 1.324", "H 0.284 2.045 1.032", "H -0.493 1.337 2.472", "H -1.630 -0.203 1.167", "H 1.924 -0.728 0.531", "H -0.819 -2.691 -0.579", "H -0.369 -3.964 0.171", "H 0.833 -1.990 0.576", "H 0.131 -0.433 0.842", "H 1.265 2.073 -1.237", "H 2.502 1.259 -0.756"], "intermediate 2": ["C -0.397 -1.662 -1.023", "N -0.889 -0.547 -0.171", "Si -1.147 -0.889 1.688", "F 0.432 -1.265 1.798", "F -1.362 -1.148 3.312", "F -2.226 -2.040 1.305", "F -1.658 0.653 1.825", "F 0.908 1.474 -0.570", "O 0.065 3.072 1.335", "O 0.711 1.366 -3.182", "O 2.820 -0.031 0.423", "H -0.312 -1.319 -2.063", "H -1.096 -2.506 -0.973", "H 0.589 -1.981 -0.667", "H -1.777 -0.211 -0.560", "H 0.791 1.405 -2.192", "H -0.608 2.520 1.762", "H 0.402 2.496 0.599", "H 0.548 0.432 -3.376", "H -0.228 0.259 -0.284", "H 2.126 0.560 0.032", "H 2.309 -0.638 0.981"], "saddle 2": ["C -1.426 2.375 -0.756", "N -0.513 1.679 0.187", "Si -1.121 0.075 1.039", "F -2.374 0.838 1.729", "F -1.447 -1.408 1.702", "F -1.538 -0.470 -0.439", "F 0.205 0.223 1.987", "F 1.261 -1.409 -0.247", "O 2.110 -2.126 2.095", "O -0.066 -3.155 -1.624", "O 1.873 0.871 -1.209", "H -2.377 2.597 -0.256", "H -1.612 1.730 -1.622", "H -0.962 3.312 -1.091", "H -0.241 2.337 0.925", "H 1.787 -1.855 1.191", "H 1.638 -1.527 2.692", "H 0.571 -3.851 -1.839", "H 0.453 -2.488 -1.093", "H 0.375 1.466 -0.317", "H 1.721 0.849 -2.165", "H 1.685 -0.062 -0.889"], "intermediate 3": ["C 0.390 -2.029 0.245", "N 0.620 -0.629 0.670", "Si -0.598 0.251 1.932", "F -1.520 0.772 0.578", "F 0.421 1.618 1.731", "F -1.553 -1.134 2.035", "F -1.589 1.105 2.989", "F 0.391 -0.308 3.188", "O -1.693 -0.121 -1.975", "O 0.897 0.603 -2.531", "O 1.389 2.652 -0.678", "H 0.408 -2.686 1.122", "H 1.173 -2.340 -0.461", "H -0.589 -2.106 -0.242", "H 1.555 -0.566 1.085", "H -1.720 0.201 -1.048", "H -2.331 0.430 -2.454", "H 1.438 -0.199 -2.472", "H -0.034 0.298 -2.395", "H 0.672 -0.045 -0.171", "H 1.236 1.918 -1.315", "H 1.037 2.317 0.169"], "saddle 3": ["C 0.500 -2.485 0.473", "N 0.702 -1.040 0.285", "Si -0.988 0.737 1.879", "F -1.382 1.499 0.454", "F 0.493 1.511 1.799", "F -2.126 -0.413 1.526", "F -1.788 1.694 2.921", "F -0.303 -0.326 2.956", "O -1.290 -0.444 -1.643", "O 0.545 1.213 -2.870", "O 1.871 2.218 -0.614", "H -0.092 -2.657 1.382", "H 1.445 -3.050 0.561", "H -0.065 -2.893 -0.379", "H 1.250 -0.669 1.062", "H -0.710 -0.575 -0.852", "H -1.964 0.176 -1.324", "H 0.070 1.915 -3.341", "H -0.163 0.625 -2.507", "H 1.283 -0.875 -0.541", "H 1.375 1.869 -1.389", "H 1.337 1.971 0.161"], "the products' complex": ["C 1.354 -1.105 -2.330", "N 0.239 -0.161 -2.087", "Si -1.575 -0.368 0.978", "F -3.085 -1.065 1.365", "F -1.117 -1.766 0.116", "F -2.025 1.073 1.841", "F -0.926 -1.014 2.422", "F -2.272 0.295 -0.446", "O 2.258 -0.970 1.214", "O -0.340 3.145 1.522", "O -0.001 0.344 0.548", "H 1.186 -2.008 -1.731", "H 1.394 -1.364 -3.395", "H 2.293 -0.628 -2.024", "H 0.348 0.699 -2.636", "H 0.162 3.297 2.336", "H 2.166 -1.250 2.136", "H 1.406 -0.501 1.008", "H -0.667 -0.570 -2.341", "H 0.086 1.284 0.780", "H -1.055 2.524 1.780", "H 0.170 0.107 -1.056"], "saddle 4": ["C 1.628 -1.539 -0.361", "N 0.768 -0.449 -0.831", "Si 1.284 0.923 -1.604", "F 0.169 1.621 -2.503", "F 2.453 0.518 -2.631", "F 2.008 2.086 -0.774", "F -1.771 -1.623 0.280", "F -1.078 -1.459 2.451", "O 0.403 0.778 2.443", "O -2.928 0.593 -0.599", "O -0.711 2.114 0.219", "H 1.773 -1.502 0.732", "H 2.618 -1.480 -0.836", "H 1.189 -2.515 -0.620", "H 1.282 0.514 2.131", "H -2.939 0.551 -1.567", "H -0.185 -0.509 -0.472", "H -0.367 1.653 1.015", "H -1.423 -1.550 1.397", "H -2.550 -0.274 -0.311", "H -1.515 1.613 -0.043", "H -0.107 -0.065 2.485"], "intermediate 4": ["C 1.376 -1.811 -1.348", "N 0.769 -0.583 -0.842", "Si 1.084 1.029 -1.254", "F 0.260 1.835 -2.423", "F 2.335 0.696 -2.320", "F 2.057 2.009 -0.369", "F -1.713 -1.698 0.777", "F -0.813 -1.126 2.798", "O 0.170 1.309 2.456", "O -2.589 0.450 -0.474", "O -0.280 1.616 -0.097", "H 1.613 -2.498 -0.518", "H 2.310 -1.591 -1.877", "H 0.709 -2.348 -2.047", "H 1.120 1.298 2.649", "H -3.325 0.849 0.015", "H -0.014 -0.777 -0.222", "H -0.088 1.518 0.892", "H -1.259 -1.417 1.809", "H -2.371 -0.388 0.010", "H -1.203 1.237 -0.259", "H -0.148 0.389 2.643"], "saddle 5": ["C -1.287 -2.943 1.944", "N -0.113 -2.380 1.288", "Si -0.026 -1.263 -0.008", "F 0.174 -1.821 -1.557", "F -1.723 -1.273 -0.244", "F 1.714 -1.224 0.150", "F 1.846 2.818 -1.880", "F -0.316 3.809 -1.673", "O 2.674 1.347 -0.250", "O -2.128 2.077 -0.453", "O 0.021 0.405 0.115", "H -0.984 -3.773 2.601", "H -1.833 -2.211 2.570", "H -2.005 -3.348 1.215", "H 2.026 0.615 -0.091", "H -2.734 1.726 -1.124", "H 0.582 3.387 -1.746", "H -0.815 0.888 -0.064", "H 0.753 -2.570 1.780", "H -1.576 2.727 -0.932", "H 3.497 0.932 -0.561", "H 2.253 2.076 -1.079"], "intermediate 5": ["C -1.156 -1.408 -0.959", "N -0.006 -0.508 -1.119", "Si 1.670 -1.014 -1.214", "F 2.214 -1.835 -2.540", "F 1.342 -2.493 -0.447", "F 2.044 0.469 -2.018", "F 1.568 2.624 1.309", "F 0.080 -0.790 2.967", "O -0.160 0.874 1.165", "O -2.657 1.899 1.183", "O 2.785 -0.667 -0.012", "H -2.081 -0.814 -0.892", "H -1.267 -2.119 -1.797", "H -1.062 -1.989 -0.032", "H -0.215 0.227 -1.794", "H 3.218 0.190 -0.133", "H -0.072 0.371 0.268", "H -3.279 1.250 0.816", "H -2.731 2.666 0.593", "H -1.076 1.264 1.173", "H 0.865 1.922 1.247", "H -0.022 -0.120 2.238"], "saddle 6": ["C -1.089 -1.407 -1.093", "N 0.047 -0.460 -1.095", "Si 1.753 -0.999 -1.168", "F 2.259 -1.811 -2.505", "F 1.376 -2.467 -0.421", "F 2.135 0.483 -1.947", "F 1.493 2.502 1.310", "F -0.132 -0.821 2.841", "O -0.213 0.810 1.061", "O -2.717 1.969 0.927", "O 2.827 -0.667 0.065", "H -2.030 -0.838 -1.091", "H -1.078 -2.066 -1.975", "H -1.056 -2.028 -0.190", "H -0.110 0.254 -1.810", "H 3.275 0.186 -0.033", "H -0.077 0.232 0.030", "H -2.756 2.814 1.403", "H -3.390 1.418 1.358", "H -1.106 1.232 1.040", "H 0.765 1.791 1.203", "H -0.173 -0.128 2.089"], "intermediate 6": ["C -1.521 -0.096 2.040", "N -0.464 -0.195 1.001", "Si 1.188 0.816 1.268", "F 0.248 2.154 1.217", "F 1.343 0.041 2.699", "F 2.533 1.757 1.594", "F -1.424 -1.441 -2.449", "F -1.625 0.630 -1.498", "O 0.701 1.814 -2.288", "O 0.935 -2.012 -1.308", "O 1.850 0.200 -0.101", "H -1.817 0.954 2.156", "H -2.396 -0.689 1.742", "H -1.134 -0.471 2.996", "H -0.232 -1.186 0.874", "H -0.874 0.105 0.098", "H -0.179 1.446 -2.054", "H 1.297 1.368 -1.659", "H 0.085 -1.860 -1.786", "H 1.566 -2.295 -1.987", "H -1.549 -0.440 -2.005", "H 1.469 -0.601 -0.553"], "saddle 7": ["C -1.481 -1.726 2.063", "N -1.484 -0.454 1.296", "Si 0.145 0.492 1.004", "F 0.843 -1.003 0.725", "F -0.833 1.856 0.997", "F 0.676 0.661 2.537", "F -1.132 -0.120 -1.371", "F 0.449 -0.967 -2.784", "O 2.771 -0.239 -1.721", "O 0.387 3.105 -1.890", "O 1.195 1.253 -0.041", "H -1.007 -1.562 3.039", "H -0.922 -2.486 1.509", "H -2.516 -2.062 2.211", "H 1.835 0.675 -0.522", "H -0.375 2.715 -2.342", "H -0.346 -0.543 -2.075", "H -2.148 0.196 1.729", "H -1.849 -0.621 0.347", "H 0.639 2.434 -1.209", "H 3.194 -1.020 -1.333", "H 1.959 -0.584 -2.169"], "intermediate 7": ["C 1.770 -0.668 0.506", "N 1.091 0.418 1.248", "Si -0.885 0.536 1.326", "F -0.839 -0.493 2.670", "F -0.584 1.889 2.323", "F -0.798 1.558 -0.059", "F -2.551 0.791 1.467", "F -1.155 -3.166 0.870", "O -0.835 -0.802 -2.467", "O 0.687 1.500 -2.323", "O -1.085 -0.860 0.296", "H 1.462 -1.637 0.916", "H 2.860 -0.564 0.595", "H 1.487 -0.622 -0.551", "H 1.408 0.395 2.222", "H -0.296 0.015 -2.587", "H -1.672 -0.618 -2.920", "H 0.207 1.664 -1.484", "H 0.453 2.243 -2.899", "H 1.426 1.317 0.890", "H -1.118 -2.144 0.641", "H -1.032 -0.751 -0.680"], "saddle 8": ["C 0.145 -2.559 -0.211", "N -0.337 -1.202 -0.576", "Si 0.936 0.103 -1.124", "F -0.357 0.989 -1.617", "F 1.801 -0.280 0.212", "F 1.930 1.398 -1.404", "F 1.457 -0.792 -2.371", "F -1.732 -0.107 1.462", "O -3.220 0.870 -0.471", "O 2.550 2.053 1.958", "O -0.079 1.833 1.212", "H 0.738 -2.979 -1.033", "H 0.766 -2.494 0.690", "H -0.717 -3.211 -0.013", "H -0.890 -0.817 0.233", "H 2.961 1.338 1.449", "H -1.025 -1.295 -1.332", "H -0.753 1.111 1.380", "H -2.713 0.496 0.298", "H 1.599 1.991 1.707", "H -0.532 2.495 0.671", "H -2.526 1.060 -1.121"]}, "run_times": ["search by a learned potential (OrbMol-v2) plus a model of solvation, 2 runs (12 to 22 atoms): 333 to 1,285 s each on 16 vCPUs (AMD EPYC).", "convergence of saddles, with the descents to their ends, by B3LYP-D4 in C-PCM water, in PySCF, 13 runs (22 atoms): 234 to 662 s each on 8 vCPUs (AMD EPYC, Intel Xeon).", "relaxation of the lowest candidates by B3LYP-D4 in C-PCM water, in PySCF, 13 runs (22 atoms): 28 to 411 s each on 8 vCPUs (AMD EPYC, Intel Xeon).", "vibrations by B3LYP-D4 in C-PCM water, in PySCF, 18 runs (22 atoms): 308 to 954 s each on 16 vCPUs (AMD EPYC, Intel Xeon).", "def2-TZVPD single points in PySCF, in four functionals in SMD water, and in ωB97M-V also in C-PCM and a vacuum, 26 runs (2 to 22 atoms): 11 to 982 s each on 4 vCPUs (AMD EPYC, Intel Xeon).", "search by a learned potential (OrbMol-v2) plus a model of solvation, 4 runs (2 to 10 atoms): 11 to 240 s each on 4 vCPUs (AMD EPYC, Intel Xeon).", "relaxation of the lowest candidates by B3LYP-D4 in C-PCM water, in PySCF, 5 runs (2 to 12 atoms): 12 to 105 s each on 4 vCPUs (AMD EPYC, Intel Xeon).", "vibrations by B3LYP-D4 in C-PCM water, in PySCF, 5 runs (2 to 12 atoms): 7 to 189 s each on 4 vCPUs (AMD EPYC)."]}